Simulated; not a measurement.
{"material": "amorphous SiO₂/largely crystalline HfO₂ with an oxide layer of 75% Nb and 25% Te", "family": "dipole layers between amorphous silica and largely crystalline hafnia", "design": {"dopant": "Te", "codopant": "Nb", "share": 75}, "added_cations_1e14_per_cm2": {"Nb": 5.44, "Te": 1.81}, "method": "Learned potentials made this structure. NEP89 quenched the two films, and PET-MAD relaxed them, and then, with every mass set to 25 u, melted the middle of the stack at 5000 K, held it at 3200 K for 4.5 ps, cooled it to 1400 K in 9 ps and then to 100 K, and relaxed it. r²SCAN at 500 eV (PAW, Γ point, dipole correction) then relaxed it for up to 12 steps, towards 0.12 eV/Å. Atoms tagged 0 stayed where the potentials put them, and those tagged 2 moved as one body. The undoped stacks' and crystalline oxides' values were calculated beforehand in the DFT code, with the same PAW files. A threshold shift is the vacuum step of a blank, which is the same stack with a layer of HfO₂, less this stack's.", "check_against_measurements": "This method missed its check: for six elements, differences between mean shifts were 0.32 V off, where 0.25 was allowed and predicting no change gives 0.44. That supports a large change's direction, and not its size. The other quantities are unchecked. No measured shift was compared for Nb. No measured shift was compared for Te.", "limits": "There is no silicon channel, gate metal or fixed charge, and the layer was put at the interface by hand. The potentials have no explicit long-range electrostatics. PET-MAD's energies favour large dipoles more than r²SCAN's do, so it probably exaggerates differences between layers. The slab's free faces can set its gap. The melt's height is fixed by an assumed volume for each oxide, which the added thickness mostly repeats.", "note": "This is one small glass. Its step scatters from glass to glass by 0.6 to 1.2 V, depending on the layer, so only the mean of many is a prediction. A state's shares are as the DFT code divides it among the atoms, and another division would give other shares.", "zero_of_the_shifts": "The blank only adds HfO₂ to HfO₂, which should shift nothing, yet its vacuum step lies 0.26 ± 0.05 V from that of the stack with no layer, for an unknown cause. So the zero of these shifts is unsure by about that much, and those from the blank were mostly more negative than the measured ones.", "threshold_shift_of_all_cells_V": {"mean": -0.487, "standard_error": 0.064, "cells": 126, "mean_from_the_stack_with_no_layer": -0.21}, "r2SCAN": {"vacuum_step_hafnia_less_silica_eV": -1.019, "slab_gap_eV": 3.475, "highest_filled_state_shares": {"Si": 0.0, "O": 0.95, "Hf": 0.04, "Nb": 0.0, "Te": 0.0}, "lowest_empty_state_shares": {"Si": 0.0, "O": 0.36, "Hf": 0.01, "Nb": 0.33, "Te": 0.29}, "threshold_shift_V": -0.509, "largest_force_left_eV_per_angstrom": 0.107, "dopants": {"Nb": {"effective_coordination_number": 4.66, "oxygen_bond_angstrom": 1.929, "share_of_its_oxygens_on_Si": 0.12, "share_of_its_oxygens_on_Hf": 0.46}, "Te": {"effective_coordination_number": 3.01, "oxygen_bond_angstrom": 1.889, "share_of_its_oxygens_on_Si": 0.17, "share_of_its_oxygens_on_Hf": 0.33}}, "Si_O_Si_bridges": 46, "oxygens_on_one_Si": 4, "O_O_bonds": 0}, "structure_from_the_learned_potentials": {"cell_angstrom": [10.5, 10.5, 30.0], "elements": "Si O O O O O O O O O Si O Si O O Si Si Si O O O O Si O O O O O Si O O Si O O O Si Si O O O O O O O O Si O Si O O Si Si Si O Si Si Si Si O O Si O O Si O O O Si O O Si O O O Hf Hf Hf O O Hf Hf O O O O Hf O O O Hf O O Hf O O O Hf O O Hf Hf Hf O Hf O O O O Hf O Hf O O O Hf Hf O O O O Hf O Hf O Hf O O O O Hf O O O O O O O Hf O O O O Hf Hf O O O O O O O O Nb Te O O O Nb Nb Nb O O O O O O O Nb Nb Te O", "tags": "101111111000101100001001001001001111110001001000101111111000110011000111211211111111222211121212121221211221222221112122212122121222112111211222111111111111111111111111111", "positions_angstrom": [[6.931, 4.222, 11.525], [1.604, 3.578, 8.701], [9.117, 1.651, 9.529], [10.272, 3.552, 10.745], [7.958, 5.394, 11.901], [8.124, 9.831, 10.072], [7.071, 10.29, 12.643], [6.062, 4.586, 10.183], [5.609, 9.403, 10.633], [5.848, 6.997, 9.064], [1.526, 3.075, 7.168], [8.261, 9.441, 5.437], [9.254, 2.326, 10.97], [1.726, 1.472, 7.103], [10.06, 6.874, 11.825], [1.007, 6.775, 11.124], [8.939, 3.014, 6.083], [4.393, 4.19, 7.11], [9.164, 0.213, 7.56], [5.529, 4.785, 6.052], [4.062, 1.01, 10.555], [5.599, 0.946, 6.266], [9.341, 0.075, 5.942], [0.278, 9.664, 13.284], [7.541, 5.536, 7.621], [2.897, 3.779, 6.504], [4.049, 2.344, 12.875], [0.413, 10.182, 5.68], [8.28, 0.438, 8.88], [2.109, 7.164, 12.255], [4.138, 5.215, 8.343], [7.196, 8.347, 6.069], [1.499, 5.35, 10.604], [7.575, 7.962, 11.8], [0.641, 10.105, 10.506], [0.582, 0.166, 12.048], [1.523, 9.142, 9.527], [5.944, 4.123, 12.77], [1.435, 9.415, 7.92], [3.192, 10.084, 6.032], [8.231, 4.339, 5.38], [9.91, 1.302, 12.038], [5.116, 2.912, 7.806], [6.744, 0.899, 8.595], [8.495, 6.738, 9.707], [7.1, 5.345, 6.062], [7.702, 2.66, 7.107], [7.386, 6.855, 8.565], [3.041, 9.156, 10.094], [7.171, 6.848, 5.381], [1.28, 3.823, 10.247], [5.009, 5.721, 9.634], [3.15, 1.724, 11.691], [7.789, 2.859, 11.402], [4.355, 10.063, 9.871], [8.538, 6.763, 11.324], [7.091, 9.41, 11.268], [1.708, 10.411, 6.664], [7.702, 8.119, 7.599], [9.097, 1.572, 5.291], [4.52, 3.789, 13.406], [4.475, 7.441, 13.314], [4.488, 10.1, 8.261], [6.295, 1.896, 7.404], [0.975, 7.659, 9.776], [2.07, 0.736, 12.356], [5.653, 8.899, 6.087], [4.717, 10.113, 6.652], [10.487, 3.394, 6.594], [2.362, 2.953, 11.036], [3.569, 6.463, 12.381], [4.179, 6.268, 10.892], [4.64, 6.003, 24.708], [4.731, 3.737, 14.997], [5.034, 5.874, 19.245], [6.079, 9.506, 23.182], [10.424, 6.025, 19.355], [6.342, 9.49, 20.956], [3.62, 5.856, 20.707], [7.91, 0.775, 20.618], [2.575, 7.706, 20.592], [6.22, 8.141, 15.322], [6.378, 2.403, 21.107], [1.132, 6.03, 21.081], [2.198, 6.005, 24.657], [0.828, 2.505, 23.176], [9.891, 9.505, 24.708], [4.964, 0.756, 22.89], [3.638, 2.485, 20.909], [5.158, 2.5, 19.524], [9.103, 4.434, 19.029], [10.213, 7.755, 22.894], [5.081, 9.484, 19.25], [4.965, 7.754, 22.895], [6.322, 6.18, 20.924], [10.214, 4.256, 22.892], [10.171, 2.714, 19.104], [2.198, 2.506, 24.65], [3.645, 9.502, 20.752], [8.744, 4.254, 24.285], [6.082, 2.505, 23.187], [7.802, 4.369, 20.608], [9.891, 6.005, 24.708], [7.717, 7.788, 20.548], [8.908, 9.431, 20.773], [4.964, 4.254, 22.894], [2.24, 0.753, 22.695], [8.505, 9.199, 14.89], [0.83, 6.006, 23.182], [2.198, 9.509, 24.655], [3.492, 4.253, 24.283], [7.449, 2.508, 24.664], [7.492, 4.251, 22.701], [9.104, 7.73, 18.889], [2.456, 4.163, 20.61], [10.398, 9.422, 19.271], [7.492, 0.76, 22.701], [1.089, 4.308, 19.23], [7.491, 7.755, 22.7], [4.639, 9.504, 24.706], [3.492, 0.753, 24.28], [0.426, 2.926, 17.177], [6.078, 6.004, 23.184], [6.924, 1.377, 15.055], [3.493, 7.753, 24.284], [7.449, 9.508, 24.655], [1.102, 9.578, 21.02], [2.242, 4.257, 22.696], [9.508, 0.75, 19.257], [8.744, 7.754, 24.284], [9.892, 2.504, 24.705], [10.213, 0.754, 22.89], [8.906, 6.121, 20.845], [4.103, 7.702, 19.127], [4.64, 2.502, 24.709], [8.837, 2.608, 20.758], [2.408, 4.695, 16.193], [2.478, 0.724, 20.597], [7.449, 6.006, 24.657], [1.524, 0.28, 18.714], [1.198, 7.749, 19.145], [2.242, 7.755, 22.7], [0.829, 9.505, 23.18], [8.745, 0.754, 24.285], [1.073, 2.347, 20.854], [4.813, 10.014, 14.404], [5.502, 2.616, 17.377], [4.901, 5.589, 17.168], [6.328, 4.24, 19.284], [3.813, 4.058, 18.883], [4.256, 9.676, 17.194], [9.985, 1.142, 15.193], [8.082, 8.262, 17.141], [4.369, 8.301, 15.083], [6.551, 0.831, 19.018], [0.207, 5.896, 17.264], [6.649, 8.039, 18.7], [4.084, 3.994, 16.729], [6.845, 10.08, 14.536], [10.361, 9.987, 15.18], [3.468, 4.987, 13.07], [3.081, 2.065, 16.693], [8.439, 2.322, 17.556], [1.727, 10.008, 15.911], [9.826, 9.291, 17.105], [3.962, 0.821, 19.055], [8.218, 6.744, 16.38], [2.784, 0.368, 17.217], [7.005, 1.473, 17.025], [0.494, 4.461, 16.14], [7.053, 10.056, 16.771]]}, "structure_after_r2SCAN": {"cell_angstrom": [10.5, 10.5, 30.0], "elements": "Si O O O O O O O O O Si O Si O O Si Si Si O O O O Si O O O O O Si O O Si O O O Si Si O O O O O O O O Si O Si O O Si Si Si O Si Si Si Si O O Si O O Si O O O Si O O Si O O O Hf Hf Hf O O Hf Hf O O O O Hf O O O Hf O O Hf O O O Hf O O Hf Hf Hf O Hf O O O O Hf O Hf O O O Hf Hf O O O O Hf O Hf O Hf O O O O Hf O O O O O O O Hf O O O O Hf Hf O O O O O O O O Nb Te O O O Nb Nb Nb O O O O O O O Nb Nb Te O", "tags": "101111111000101100001001001001001111110001001000101111111000110011000111211211111111222211121212121221211221222221112122212122121222112111211222111111111111111111111111111", "positions_angstrom": [[6.869, 4.22, 11.514], [1.604, 3.578, 8.701], [9.103, 1.67, 9.498], [10.16, 3.676, 10.63], [7.851, 5.418, 11.934], [8.121, 9.827, 10.06], [7.041, 10.362, 12.58], [6.018, 4.589, 10.168], [5.58, 9.408, 10.626], [5.848, 6.997, 9.064], [1.526, 3.075, 7.168], [8.261, 9.441, 5.437], [9.222, 2.398, 10.911], [1.726, 1.472, 7.103], [10.02, 6.798, 11.837], [0.964, 6.758, 11.12], [8.939, 3.014, 6.083], [4.393, 4.19, 7.11], [9.164, 0.213, 7.56], [5.529, 4.785, 6.052], [3.949, 0.982, 10.52], [5.599, 0.946, 6.266], [9.341, 0.075, 5.942], [-0.001, 9.646, 13.121], [7.541, 5.536, 7.621], [2.897, 3.779, 6.504], [3.938, 2.286, 12.831], [0.413, 10.182, 5.68], [8.28, 0.438, 8.88], [2.066, 7.182, 12.24], [4.138, 5.215, 8.343], [7.196, 8.347, 6.069], [1.514, 5.344, 10.61], [7.558, 7.99, 11.796], [0.598, 10.139, 10.426], [0.488, 0.167, 11.974], [1.49, 9.126, 9.516], [5.858, 4.048, 12.726], [1.435, 9.415, 7.92], [3.192, 10.084, 6.032], [8.231, 4.339, 5.38], [9.949, 1.42, 11.967], [5.116, 2.912, 7.806], [6.744, 0.899, 8.595], [8.476, 6.723, 9.723], [7.1, 5.345, 6.062], [7.702, 2.66, 7.107], [7.386, 6.855, 8.565], [3.009, 9.106, 10.074], [7.171, 6.848, 5.381], [1.215, 3.83, 10.23], [4.99, 5.741, 9.627], [3.024, 1.645, 11.676], [7.751, 2.881, 11.361], [4.311, 10.038, 9.864], [8.488, 6.757, 11.342], [7.071, 9.43, 11.246], [1.708, 10.411, 6.664], [7.702, 8.119, 7.599], [9.097, 1.572, 5.291], [4.4, 3.751, 13.292], [4.409, 7.268, 13.397], [4.488, 10.1, 8.261], [6.295, 1.896, 7.404], [0.904, 7.658, 9.786], [2.002, 0.608, 12.368], [5.653, 8.899, 6.087], [4.717, 10.113, 6.652], [10.487, 3.394, 6.594], [2.144, 2.832, 11.056], [3.507, 6.43, 12.336], [4.161, 6.345, 10.86], [4.242, 6.166, 24.403], [4.513, 3.835, 14.881], [4.63, 6.067, 18.961], [5.681, 9.669, 22.876], [10.031, 6.193, 19.053], [5.947, 9.653, 20.652], [3.214, 6.019, 20.396], [7.525, 0.949, 20.312], [2.172, 7.881, 20.293], [5.964, 8.241, 15.404], [5.992, 2.549, 20.806], [0.737, 6.179, 20.767], [1.8, 6.168, 24.352], [0.43, 2.668, 22.871], [9.492, 9.668, 24.403], [4.566, 0.919, 22.585], [3.236, 2.653, 20.622], [4.752, 2.658, 19.25], [8.686, 4.642, 18.706], [9.815, 7.918, 22.588], [4.691, 9.646, 18.978], [4.567, 7.917, 22.59], [5.923, 6.36, 20.627], [9.816, 4.419, 22.587], [9.734, 2.903, 18.74], [1.8, 2.668, 24.344], [3.252, 9.673, 20.469], [8.346, 4.416, 23.98], [5.683, 2.668, 22.881], [7.406, 4.553, 20.303], [9.492, 6.167, 24.403], [7.326, 7.952, 20.254], [8.51, 9.607, 20.477], [4.566, 4.417, 22.589], [1.842, 0.916, 22.389], [8.175, 9.068, 14.761], [0.431, 6.169, 22.877], [1.8, 9.672, 24.35], [3.094, 4.416, 23.977], [7.051, 2.671, 24.359], [7.094, 4.413, 22.396], [8.703, 7.877, 18.626], [2.036, 4.319, 20.305], [9.987, 9.591, 18.976], [7.094, 0.923, 22.396], [0.67, 4.447, 18.914], [7.093, 7.918, 22.395], [4.241, 9.667, 24.4], [3.094, 0.916, 23.975], [-0.023, 3.144, 16.795], [5.68, 6.167, 22.879], [6.46, 1.519, 14.807], [3.095, 7.916, 23.978], [7.051, 9.671, 24.35], [0.708, 9.744, 20.717], [1.844, 4.419, 22.391], [9.101, 0.921, 18.924], [8.345, 7.917, 23.979], [9.494, 2.666, 24.4], [9.815, 0.917, 22.585], [8.515, 6.285, 20.57], [3.684, 7.888, 18.824], [4.241, 2.665, 24.403], [8.442, 2.793, 20.416], [2.017, 4.823, 15.815], [2.068, 0.892, 20.3], [7.051, 6.169, 24.352], [1.129, 0.445, 18.407], [0.798, 7.922, 18.86], [1.843, 7.917, 22.394], [0.431, 9.668, 22.875], [8.346, 0.917, 23.98], [0.676, 2.509, 20.553], [4.637, 9.895, 14.113], [5.075, 2.768, 17.143], [4.443, 5.808, 16.885], [5.898, 4.415, 19.013], [3.393, 4.213, 18.58], [3.943, 9.872, 16.871], [9.412, 1.11, 14.952], [7.706, 8.268, 16.822], [4.137, 8.308, 15.037], [6.159, 0.992, 18.72], [-0.074, 6.098, 16.972], [6.24, 8.166, 18.4], [3.659, 4.165, 16.5], [6.568, 10.175, 14.432], [9.969, 9.998, 14.995], [3.343, 4.898, 12.842], [2.655, 2.235, 16.409], [8.014, 2.587, 17.287], [1.36, 10.154, 15.655], [9.503, 9.326, 16.864], [3.563, 0.973, 18.764], [7.915, 6.677, 16.256], [2.411, 0.537, 16.934], [6.615, 1.684, 16.754], [0.094, 4.693, 15.799], [6.847, 10.286, 16.516]]}, "run_times": ["melt and quench of 2 cells with the learned potential PET-MAD, 64 runs (171 atoms): 3,088 to 7,959 s each on 4 vCPUs (AMD EPYC, Intel Xeon).", "r²SCAN relaxation, 128 runs (171 atoms): 127 to 1,144 s each on 16 vCPUs (AMD EPYC, Intel Xeon).", "HSE06 single point, 4 runs (171 atoms): 452 to 833 s each on 16 vCPUs (AMD EPYC, Intel Xeon)."]}